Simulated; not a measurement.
{"formula": "TbFe4Al9Si6", "space_group": "P4_2/nmc", "property": "optical response and colour of a metal", "method": {"name": "r²SCAN", "program": "our DFT code", "known_error": "In our tests on 21 metals, its reflectance near 633 nm missed the measured one by 4 percentage points in the median, but by 19 to 28 in copper, TiN and AuAl₂, and in an earlier test by 38 in VN."}, "notes": ["The spectrum is that of independent particles, without local fields or spin–orbit coupling. The free electrons' damping isn't calculated, but taken as 0.1 eV. The transitions between bands are smeared by 0.1 eV, and their lifetimes, which would smooth peaks and dips, are left out.", "A reflectance is a flat surface's at normal incidence, and the colour is that of its mirror reflection in daylight. They and ε are means over polarisations. The film is free-standing and has that mean ε, and the sunlight is AM1.5G. The sphere is far smaller than the wavelength, and a value for a range is a mean over photon energy.", "The 4f electrons of Tb are held in the core, so every transition from or to them is missing.", "The remaining notes are on the crystal's structure and ground state.", "Tb is calculated as trivalent, with its 4f electrons held in the core, so their moment and levels are left out. Its PAW file is pslibrary's, regenerated with an added f projector that was set by agreement with VASP."], "caution": "Some of these results are doubtful; see the notes after them.", "values": {"unscreened_plasma_energy_of_free_electrons_eV": null, "polarisation_of_plasmon_and_onset": "none, as they are those of the mean ε", "lowest_plasmon_eV": null, "interband_onset_eV": null, "reflectance_percent": {"450 nm": 53, "550 nm": 55, "633 nm": 55, "650 nm": 54}, "permittivity_at_633_nm": {"ε1": 21, "ε2": 29}, "interband_ε2": {"0.5 eV": 19, "0.75 eV": 25, "1 eV": 29, "1.25 eV": 25, "1.5 eV": 24, "2 eV": 30, "3 eV": 26, "5 eV": 16}, "colour_CIELAB": {"L*": 79, "a*": 0, "b*": 2, "C*": 2}, "sunlight_absorbed_by_an_opaque_piece_percent": 46, "daylight_through_a_10_nm_film_percent": 14, "width_of_hyperbolic_range_eV": 0.0, "absorption_of_a_small_sphere_in_water_um2_per_um3": {"400 to 700 nm": 7.5, "700 to 1350 nm": 2.6}, "mean_interband_ε2_from_800_to_2500_nm": 25}, "structure": {"origin_choice": 2, "cell": {"a": 8.598, "c": 15.078}, "sites": [["Tb", "4d", 0.25, 0.25, 0.1641], ["Fe", "8f", 0.0052, 0.9948, 0.25], ["Fe", "8g", 0.25, 0.028, 0.4995], ["Al", "4c", 0.75, 0.25, 0.5245], ["Al", "8g", 0.25, 0.0678, 0.3394], ["Al", "8g", 0.25, 0.5941, 0.6471], ["Al", "16h", 0.0048, 0.547, 0.4192], ["Si", "8g", 0.25, 0.0106, 0.8116], ["Si", "8g", 0.25, 0.1128, 0.9702], ["Si", "8g", 0.25, 0.5928, 0.1943]], "relaxed_in": "r²SCAN", "starting_structure": "a measured one from the Crystallography Open Database"}, "ground_state": {"method": "r²SCAN", "program": "our DFT code", "energy_above_hull_meV_per_atom": 0, "magnetic_order_without_4f_moments": "none"}, "notes_on_the_results": {"notes": ["In this method it is a semimetal, whose few free carriers depend on how the Fermi level is smeared. Their plasma energy comes out about 0.6 eV (0.6 across c and 0.7 along c), which is too rough to count as a value, and the plasmon gets none either.", "Up to 8 eV, the mean ε₂ of the transitions between bands has local peaks of 29 at 1.0 eV and 31 at 2.1 eV. It is already over 1 at 0.3 eV, the lowest energy that is looked at, so no onset is given.", "The absorption of a small sphere of it in water has no strong, clear peak between 0.5 and 5 eV, but rises to 32 μm² per μm³ by 5 eV. The sphere's plasmon needs ε₁ near −3.5 and a small ε₂.", "From 3.72 eV to 3.91 eV, ε₁ is negative for one polarisation and positive for another. But to count as hyperbolic it has to be larger in size than ε₂ in both, and no such range is 0.05 eV wide. Within that stretch it comes nearest at 3.85 eV, where ε is −0.88 + 23i across c and 0.92 + 23i along c.", "The remaining notes are on the crystal's structure and ground state.", "The ground state's bands, in r²SCAN, touch or overlap only slightly, and that functional can close a real gap."]}, "run_times": {"this_property": ["Our DFT code, r²SCAN single point with independent-particle optics (80 atoms, 75 k-points, 693 bands, k·p interpolation between the k-points): 2.4 min on 16 vCPUs (AMD EPYC)."]}}